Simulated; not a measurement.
{"formula": "NaAl(SO4)2", "space_group": "C2/m", "property": "electric field gradients and quadrupole couplings", "method": {"name": "r²SCAN", "program": "dft", "known_error": "In our tests on 74 crystals, 83 quadrupole couplings of various elements lay typically 10% from the measured ones, and within 25% four times in five, though small ones can be far off."}, "notes": ["The gradients are for atoms at rest. Vzz is the tensor's principal value of largest size. A coupling is the size of eQVzz/h, for the isotope's tabulated quadrupole moment Q (Stone, IAEA, INDC(NDS)-0833, 2021). A site's number counts its element's sites in the structure's order.", "The remaining notes are on the crystal's structure and ground state.", "The gap in r²SCAN is typically 20 to 30% too narrow, by our tests."], "caution": "The crystal's structure or ground state is in some doubt; see the notes after the results.", "structure": {"cell": {"a": 7.861, "b": 5.042, "c": 7.035, "beta": 92.43}, "sites": [["Na", "2a", 0, 0, 0], ["Al", "2c", 0, 0, 0.5], ["S", "4i", 0.3612, 0, 0.7161], ["O", "4i", 0.2309, 0, 0.559], ["O", "4i", 0.2936, 0, 0.9029], ["O", "8j", 0.0295, 0.2605, 0.3073]], "relaxed_in": "r²SCAN", "starting_structure": "a calculated one from the Materials Project"}, "values": {"sites": {"Na": {"Vzz_1e21_V_per_m2": -0.87, "asymmetry": 0.67, "isotope": "23Na", "quadrupole_coupling_size_MHz": 2.18, "highest_NQR_line_MHz": 1.17}, "Al": {"Vzz_1e21_V_per_m2": -0.77, "asymmetry": 0.76, "Vzz_axis": "towards a neighbouring O", "isotope": "27Al", "quadrupole_coupling_size_MHz": 2.73, "highest_NQR_line_MHz": 0.751}, "S": {"Vzz_1e21_V_per_m2": -3.4, "asymmetry": 0.28, "isotope": "33S", "quadrupole_coupling_size_MHz": 5.7, "highest_NQR_line_MHz": 2.89}, "O1": {"Vzz_1e21_V_per_m2": 15.1, "asymmetry": 0.18, "isotope": "17O", "quadrupole_coupling_size_MHz": 9.32, "highest_NQR_line_MHz": 2.78}, "O2": {"Vzz_1e21_V_per_m2": 12.7, "asymmetry": 0.13, "isotope": "17O", "quadrupole_coupling_size_MHz": 7.86, "highest_NQR_line_MHz": 2.35}, "O3": {"Vzz_1e21_V_per_m2": 14.8, "asymmetry": 0.18, "isotope": "17O", "quadrupole_coupling_size_MHz": 9.17, "highest_NQR_line_MHz": 2.73}}}, "ground_state": {"method": "r²SCAN", "program": "dft", "energy_above_hull_meV_per_atom": 0, "magnetic_order": "none"}, "notes_on_the_results": {"notes": ["By Löwdin's projections, Al's p orbital along the axis of Vzz holds 0.41 electrons, and the two across it 0.41 each on average. These counts move charge from anions to cations, so they compare only between sites with like neighbours, and to about 0.03 electron. In our tests an imbalance of under 0.2 electron followed the gradient poorly.", "The remaining notes are on the crystal's structure and ground state.", "Learned potentials relaxed some other structures of this formula and put them higher, and DFT didn't calculate them, so one may still be lower."]}, "run_times": {"this_property": ["r²SCAN single point with electric field gradients (12 atoms, 288 k-points): 18 s on 4 vCPUs (Intel Xeon).", "r²SCAN single point (12 atoms, 288 k-points): 9 s on 4 vCPUs (AMD EPYC).", "Together these used 1.8 vCPU-minutes."]}}